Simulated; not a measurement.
{"formula": "Ag2Pd2RhO6", "space_group": "C2/m", "property": "electric field gradients and quadrupole couplings", "method": {"name": "r²SCAN", "program": "dft", "known_error": "In our tests on 74 crystals, none a known magnet or with a U, 83 quadrupole couplings lay typically 10% from the measured ones, but small ones can be far off, and in four salts with nearly degenerate d orbitals Fe's Mössbauer splittings were mostly 1.6 to 3 times too large."}, "notes": ["The gradients are for atoms at rest. Vzz is the tensor's principal value of largest size. A coupling is the size of eQVzz/h, for the isotope's tabulated quadrupole moment Q (Stone, IAEA, INDC(NDS)-0833, 2021). A site's number counts its element's sites in the structure's order.", "The gradients are those of the magnetic state, whose order, uneven filling of the orbitals or slight distortion can give a site a gradient or an asymmetry that the structure's symmetry forbids. Where it makes a site's atoms differ, the largest is given. An NQR line leaves out the hyperfine field of that order, which would split it.", "The remaining notes are on the crystal's structure and ground state.", "Without a U, r²SCAN can turn an insulating oxide or halide with moments into a metal.", "r²SCAN can give a metal moments that are too large, or that the real one lacks, and can choose the wrong order."], "caution": "Some of these results are doubtful; see the notes after them.", "values": {"sites": {"Ag": {"Vzz_1e21_V_per_m2": -17.3, "asymmetry": 0.01}, "Pd": {"Vzz_1e21_V_per_m2": null}, "Rh": {"Vzz_1e21_V_per_m2": -3.77, "asymmetry": 0.04}, "O1": {"Vzz_1e21_V_per_m2": -6.34, "asymmetry": 0.15, "Vzz_axis": "at 74° to its shortest bond (to Pd)", "isotope": "17O", "quadrupole_coupling_size_MHz": 3.93, "highest_NQR_line_MHz": 1.17}, "O2": {"Vzz_1e21_V_per_m2": -1.64, "asymmetry": 0.71, "Vzz_axis": "towards a neighbouring Rh", "isotope": "17O", "quadrupole_coupling_size_MHz": 1.02, "highest_NQR_line_MHz": 0.282}}}, "structure": {"cell": {"a": 5.409, "b": 9.179, "c": 6.341, "beta": 102.64}, "sites": [["Ag", "4g", 0, 0.1657, 0], ["Pd", "4h", 0, 0.3368, 0.5], ["Rh", "2c", 0, 0, 0.5], ["O", "4i", 0.369, 0, 0.6605], ["O", "8j", 0.1196, 0.1671, 0.3353]], "relaxed_in": "r²SCAN", "starting_structure": "a calculated one from the Alexandria database"}, "ground_state": {"method": "r²SCAN", "program": "dft", "energy_above_hull_meV_per_atom": 97, "magnetic_order": "antiferromagnetic", "kind_of_order_is_decided_in_this_method": false}, "notes_on_the_results": {"notes": ["In 10²¹ V/m², Vzz comes out as −2.91 (asymmetry 0.88) at Pd. That isn't given as a value, since it's what is left of large parts that cancel, on which our codes have disagreed.", "By Löwdin's projections, O1's p orbital along the axis of Vzz holds 1.72 electrons, and the two across it 1.56 each on average; O2's p orbital along the axis of Vzz holds 1.66 electrons, and the two across it 1.63 each on average. These counts move charge from anions to cations, so they compare only between sites with like neighbours, and to about 0.03 electron. In our tests an imbalance of under 0.2 electron followed the gradient poorly.", "At Ag and Rh, a coarser mesh of k-points may change the gradient by up to a quarter, or by 0.04 × 10²¹ V/m² where it is small.", "Where the asymmetry is near 1, Vzz's sign and axis say little.", "The remaining notes are on the crystal's structure and ground state.", "The magnetic order is undecided, since the lowest states are too close to rank with confidence."]}, "run_times": {"this_property": ["r²SCAN single point with electric field gradients, 2 runs (22 atoms, spin-polarised): 44 s (288 k-points) and 85 s (600 k-points) on 16 vCPUs (AMD EPYC).", "r²SCAN single point (22 atoms, 336 k-points, spin-polarised): 85 s on 16 vCPUs (AMD EPYC).", "Together these used 57 vCPU-minutes."]}}